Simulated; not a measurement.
{"formula": "Ca6PtO8", "space_group": "Fm-3m", "property": "Seebeck coefficient against doping and temperature", "of": {"carriers": "electrons"}, "method": {"name": "Boltzmann equation at a constant relaxation time, on r²SCAN's bands with spin–orbit coupling", "program": "The DFT code and BoltzTraP2 26.3.1", "known_error": "In our only tests with gaps over 1 eV in r²SCAN, on three oxides and TiCoSb, whose gaps reach 2.2 eV, it fell short of all 14 measured coefficients, typically by a third."}, "notes": ["BoltzTraP2 interpolated the bands from 32 k-points that symmetry leaves distinct, and misses further points near the edges by about 1 meV.", "Each mass is that of one parabolic band with as many electrons and the same conductivity or Seebeck coefficient.", "While one sign of carrier conducts, the coefficient depends on how the relaxation time changes with energy, and not on its length. The second set of values has scattering in proportion to the density of states, which in doped crystals missed measurements by more, nearly always falling short, and sometimes had the wrong sign.", "The highest power factor is sought among the dopings of 10¹⁷ to 10²¹ per cm³ that give the coefficient the carriers' own sign, and leave the Fermi level within 0.5 eV of the gap.", "Doping only moves the Fermi level in the static crystal's bands, which is crude at 10²¹ per cm³. Phonon drag and polarons are left out, and whether the crystal can be so doped or so heated isn't calculated.", "The remaining notes are on the crystal's structure and ground state.", "In our tests on compounds of Rh, Ir, Pd, Pt or Au with oxygen or a halogen, the gap in r²SCAN was typically 30 to 50% narrower than HSE06's, which may itself be too wide.", "With spin–orbit coupling a gap in r²SCAN is usually too narrow, so it needn't be nearer the real one than the gap without."], "structure": {"cell": {"a": 9.444}, "sites": [["Ca", "24d", 0, 0.25, 0.25], ["Pt", "4a", 0, 0, 0], ["O", "8c", 0.25, 0.25, 0.25], ["O", "24e", 0.2206, 0, 0]], "relaxed_in": "r²SCAN", "starting_structure": "a guess, made by putting other elements into another crystal's structure, and relaxing or resizing it with learned potentials"}, "values": {"net_doping_per_cm3": [1e+18, 1e+19, 1e+20, 1e+21], "seebeck_coefficient_microvolt_per_K": {"300 K": [-561, -364, -178, -51], "600 K": [-652, -454, -260, -94], "900 K": [-701, -503, -306, -124]}, "seebeck_coefficient_with_scattering_by_density_of_states_microvolt_per_K": {"300 K": [-507, -311, -132, -14], "600 K": [-594, -397, -204, -48], "900 K": [-646, -447, -252, -80]}, "conductivity_over_relaxation_time_1e18_per_ohm_m_s": {"300 K": [0.033, 0.33, 3.2, 26], "600 K": [0.029, 0.29, 2.9, 24], "900 K": [0.026, 0.26, 2.5, 21]}, "fermi_level_above_the_conduction_band_bottom_eV": {"300 K": [-0.11, -0.04, 0.03, 0.19], "600 K": [-0.27, -0.15, -0.02, 0.17], "900 K": [-0.45, -0.27, -0.09, 0.14]}, "conductivity_mass_in_electron_masses": {"300 K": [0.86, 0.86, 0.88, 1.1], "600 K": [0.96, 0.96, 0.98, 1.2], "900 K": [1.1, 1.1, 1.1, 1.3]}, "seebeck_mass_in_electron_masses": {"300 K": [1.7, 1.7, 1.7, 1.7], "600 K": [1.7, 1.7, 1.7, 1.7], "900 K": [1.7, 1.7, 1.7, 1.6]}, "highest_power_factor_over_relaxation_time_1e10_W_per_m_K2_s": {"300 K": 11, "600 K": 25, "900 K": 36}, "doping_at_that_power_factor_per_cm3": {"300 K": 2e+20, "600 K": 4e+20, "900 K": 5e+20}, "seebeck_coefficient_at_that_power_factor_microvolt_per_K": {"300 K": -137, "600 K": -154, "900 K": -170}, "gap_of_these_bands_eV": 2.11}, "ground_state": {"method": "r²SCAN", "program": "dft", "energy_above_hull_meV_per_atom": 0, "magnetic_order": "none"}, "notes_on_the_results": {"notes": ["The bands have a gap of 2.11 eV, against a gap of 2.26 eV without spin–orbit coupling.", "Within 0.3 eV of their bottom, the conduction bands have minima at X (3 valleys). Valleys with a barrier of under 15 meV between them count as one."]}, "run_times": {"this_property": ["r²SCAN+SOC single point with band energies, 2 runs (15 atoms, 4×4×4 k-mesh): 10 s (bands at 16 k-points) and 14 s (bands at 40 k-points) on 16 vCPUs (AMD EPYC).", "BoltzTraP2, band interpolation and Boltzmann transport (15 atoms, 5 bands, 32 irreducible k-points): 3 s on 4 vCPUs (AMD EPYC).", "BoltzTraP2, band interpolation and search for valleys (15 atoms, 5 bands, 32 irreducible k-points): 2 s on 4 vCPUs (AMD EPYC).", "Together these used 6.7 vCPU-minutes."]}}